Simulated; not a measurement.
{"formula": "Ba2GeTe2F2", "space_group": "P-4m2", "property": "band gap under pressure", "method": {"name": "r²SCAN+rVV10, from cells of slightly less and more volume with the shape and atoms relaxed, at 0 K", "program": "dft", "known_error": "In our tests of r²SCAN on nine mostly stiff crystals without moments, the gap's dE/d ln V was on average 1.0 eV from the measured one and its dE/dP 7 meV per GPa, though a soft crystal's error per GPa can be many times that."}, "notes": ["The slopes leave out spin–orbit coupling, which can change them.", "The remaining notes are on the crystal's structure and ground state.", "Without spin–orbit coupling, a narrow gap in r²SCAN+rVV10 of a compound of Sb, Te, Hg or Tl can be too wide as well as too narrow.", "With spin–orbit coupling a gap in r²SCAN+rVV10 is usually too narrow, so it needn't be nearer the real one than the gap without."], "caution": "Some of these results are doubtful; see the notes after them.", "structure": {"cell": {"a": 4.481, "c": 10.038}, "sites": [["Ba", "2g", 0, 0.5, 0.3584], ["Ge", "1a", 0, 0, 0], ["Te", "2g", 0, 0.5, 0.8158], ["F", "1c", 0.5, 0.5, 0.5], ["F", "1d", 0, 0, 0.5]], "relaxed_in": "r²SCAN+rVV10", "starting_structure": "a calculated one from the Open Quantum Materials Database"}, "values": {"gap_slope_with_pressure_meV_per_GPa": -74.1, "gap_slope_with_log_volume_eV": 3.12, "least_direct_gap_slope_with_log_volume_eV": 2.08, "hydrostatic_bulk_modulus_GPa": 42.2}, "ground_state": {"method": "r²SCAN+rVV10", "program": "dft", "energy_above_hull_meV_per_atom": 97, "band_gap_eV": 0.79, "band_gap_with_spin_orbit_eV": 0.64, "magnetic_order": "none"}, "notes_on_the_results": {"notes": ["With 2% less and more volume (steps of 0.02 in ln V), and the shape and atoms relaxed, the pressure changes by +0.88 and −0.81 GPa, which is a bulk modulus of 42.2 GPa. Each 1% of volume changes a by 0.23% and c by 0.53%.", "The r²SCAN+rVV10 gap changes by −64 meV when squeezed and by +61 meV when stretched, so dE/d ln V is 3.12 eV and dE/dP is −74.1 meV per GPa.", "The least direct gap changes by −42 meV when squeezed and by +41 meV when stretched, so its dE/d ln V is 2.08 eV and its dE/dP is −49.3 meV per GPa.", "In this method a strain lowers the structure's energy, so it is mechanically unstable, and these results are for it with its symmetry kept."]}, "run_times": {"this_property": ["r²SCAN+rVV10 relaxation in a fixed cell, 7 runs (7 atoms, 196 k-points): from 4 s (1 step) to 14 s (3 steps) on 16 vCPUs, summing to 60 s.", "r²SCAN+rVV10 single point with band energies, 3 runs (7 atoms, bands at 32 k-points): from 13 s (100 k-points) to 16 s (128 k-points) on 4 vCPUs (Intel Xeon), summing to 42 s.", "Together these used 19 vCPU-minutes."]}}